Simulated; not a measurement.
{"step": "MoOCl2* → MoOCl* + Cl*", "face": "hexagonal MoSi₂(10-11)", "about": "Part of a network of reactions for the thermal atomic layer deposition of MoSi2 on itself. The slab was cut from the crystal at rev-vdW-DF2's lattice (a = 4.612, c = 6.600 Å), and is 6.8 Å thick, with its lowest 45% of atoms held and Si outermost. In rev-vdW-DF2 it had the lowest surface energy, by only 0.7%, of 24 endings of 6 low-index faces that aren't polar, each in its smallest cell, at chemical potentials midway between those of the film's equilibria with its two neighbouring solids. In rev-vdW-DF2's tests of this slab with Cl, CO and an adatom, a finer k-mesh than the energies' moved an energy of adsorption by up to 0.02 eV (1.5%), a wider cell (where the site was the same) by 0.02 eV (1.3%), and more held layers by 0.03 eV (2.0%), where the percentages are of those energies' mean size. The solid MoSi2 of a cycle's reactions is the usual form, against which this one's static energy is +0.028 eV an atom in rev-vdW-DF2. The film is taken to be this form of the crystal, though it may grow in another, or be amorphous.", "method": "Plane-wave PAW DFT in our DFT code. rev-vdW-DF2 made the structures and vibrations, from starts that learned potentials proposed, and r²SCAN+rVV10, optB88-vdW and RPBE are single points on those structures. optB88-vdW is close kin to rev-vdW-DF2, so their agreement shows little, and RPBE has no dispersion, so it binds large fragments too weakly. A star marks what is adsorbed. Each fragment is alone in its cell on a clean face, where a film that grows is crowded and rough. Energies are electronic, with no zero-point energy unless they say so. The slab is Mo18Si42, with its lowest 27 atoms held, in a cell of 1.07 nm² by 22.5 Å, with a dipole correction. Its k-mesh is 2×2 shifted for structures and 3×3 for energies, which are extrapolated from a Gaussian smearing of 0.2 eV. Each energy had a search for lower electronic states. rev-vdW-DF2's also tested for a magnet, and the other methods have spin only where it found one. Wavenumbers are with the slab held still, so by the reduced mass the stretch of a bond to one of its atoms is too low, by up to about half where that atom is much the lighter. Reactants and products are each at their lowest found, and apart, from runs that aren't among those timed here. Atoms count as bonded within 1.22 times the sum of their covalent radii plus 0.1 Å, and hollows of different stacking aren't told apart.", "search": "The learned potential PET-MAD began 18 scans and 40 guesses with the bonds half made, and refined the lowest, which it also tried at 24 other places. Another learned potential climbed from 32 copies of the lowest tops. DFT tried 3 of the lowest paths, and a lower one may exist. Moves between sites and conformers are taken to be faster than the step. One calculator jumped between all these structures, which is the likely cause of any warning on its trajectory's energy.", "known_errors": ["Against 15 barriers of small molecules on Ru, Rh, Ir and NiAl, derived from measurements (three are those of functionals that match molecular beams, one of them RPBE), the mean absolute error was 0.41 eV (46% of the mean size) in rev-vdW-DF2, 0.50 (55%) in r²SCAN+rVV10, 0.35 (39%) in optB88-vdW and 0.16 (18%) in RPBE. On average rev-vdW-DF2 put the 7 from the gas 0.56 eV (77%) too low, the 5 splittings on the surface 0.29 eV (31%) too low and the 3 recombinations 0.28 eV (22%) too high. In rev-vdW-DF2, 29 differences between them of over 0.2 eV (0.87 on average) were 58% off, and 86% had the right sign. So rev-vdW-DF2 missed our pass mark (0.2 eV and 25%, with differences under 50% off and 85% right in sign). RPBE met it. Trends between faces are barely tested. No measured case had a halogen, a precursor or a large ligand, or was on Mo or a silicide.", "In all 26 whole reactions that were checked against tabulated enthalpies (of metal halides, carbonyls and RuO₄), all four methods put the way from the gaseous precursor to the film too far uphill, by a mean 1.6 to 1.9 eV a molecule (47% to 57% of the mean size). Their spread doesn't show this error, and how it's shared among the steps is unknown.", "A random 162 steps were searched again on PET-MAD alone, about three times as hard and from another seed. In rev-vdW-DF2 its top was over 0.1 eV lower (about 14% of a typical barrier) in 24, and that much higher in 11. Only 10 of the lower ones were converged saddles that lead to the products, and those were at most 0.5 eV lower.", "As a test of the program alone, VASP made r²SCAN+rVV10 single points on the same structures for 1099 steps of smaller fragments without spin. Its barriers differed from our DFT code's by a mean 0.004 eV (0.6% of their mean size), and by at most 0.03."], "outcome": "The top is a saddle that was converged on DFT's forces, with a negative curvature along its mode. DFT relaxations from its two sides gave the structures before and after it. Those could stop at 0.05 eV/Å, so either may be a shelf and no true minimum.", "reaction_energy_eV": {"rev-vdW-DF2": -0.07, "r²SCAN+rVV10": -0.12, "optB88-vdW": -0.07, "RPBE": 0.12, "range": "0.24 eV, of values near zero (0.05 eV without RPBE)", "signs": "differ, but only by RPBE's"}, "in_rev-vdW-DF2": {"apart": {"MoOCl2*": "Mo to 2 Mo and 3 Si; Cl to 1 Si; O to 1 Mo and 1 Si", "MoOCl*": "Mo to 2 Mo and 3 Si; Cl to 1 Si; O to 1 Mo and 1 Si", "Cl*": "Cl to 1 Mo and 1 Si"}, "along_the_path": {"before": {"eV_against_the_top_on_the_structures_mesh": -0.07, "parting_Mo1–Cl3_Å": 2.65, "bonded": "Mo to 2 Mo and 3 Si; Cl to 1 Si; O to 1 Mo and 1 Si"}, "top": {"eV_against_the_top_on_the_structures_mesh": 0.0, "parting_Mo1–Cl3_Å": 3.15, "bonded": "Mo to 2 Mo and 3 Si; Cl to 1 Si; O to 1 Mo and 1 Si"}, "after": {"eV_against_the_top_on_the_structures_mesh": -0.66, "parting_Mo1–Cl3_Å": 4.11, "bonded": "Mo to 2 Mo and 3 Si; Cl to 1 Si; Cl to 2 Si; O to 1 Mo and 1 Si"}}, "at_the_top": {"bonds_to_the_slab_Å": {"Mo1–Si(s)": [2.61, 2.62, 2.9], "Mo1–Mo(s)": [2.67, 2.89], "Cl3–Si(s)": [2.11], "O4–Si(s)": [1.73], "O4–Mo(s)": [2.16]}, "own_bonds_Å": {"Mo1–Cl2": 2.3, "Mo1–O4": 1.96}, "bader_charge_e": -1.49, "bader_charges_e": {"Mo1": 1.04, "Cl2": -0.5, "Cl3": -0.71, "O4": -1.32}, "work_function_eV": {"clean": 5.07, "with_it": 5.24}, "d_band_centre_of_the_bonded_atoms_when_clean_eV": -0.19, "largest_move_of_a_slab_atom_Å": 0.54, "wavenumbers_cm-1": "61i 36 79 107 128 133 153 314 339 356 420 619", "structure_Å": "Mo1 0.00 0.00 0.73; Cl2 -0.48 -0.46 2.93; Cl3 2.53 -1.50 1.86; O4 -1.63 1.08 0.51; Mo(s) 0.72 -0.78 -1.72; Mo(s) -0.66 2.10 -1.14; Si(s) -1.33 -1.95 -0.39; Si(s) 1.77 1.56 -0.40; Si(s) 2.66 -0.78 -0.12; Si(s) -3.23 0.57 0.11"}}, "run_times": ["a search for a fragment's poses with the learned potential PET-MAD (64 atoms): 404 s on 16 vCPUs (Intel Xeon).", "a search for a step's saddles with the learned potential PET-MAD (64 atoms): 1,276 s on 16 vCPUs (AMD EPYC).", "rev-vdW-DF2 search for a saddle and its ends in our DFT code, with the learned potential PET-MAD choosing the steps, 2 runs (64 atoms): 201 to 833 s each on 16 vCPUs (AMD EPYC).", "rev-vdW-DF2 relaxation of a slab in our DFT code (60 atoms): 35 s on 16 vCPUs (Intel Xeon).", "rev-vdW-DF2 single point on a slab in our DFT code, with a search for lower electronic states, 3 runs (60 to 64 atoms): 17 to 256 s each on 16 vCPUs (AMD EPYC).", "r²SCAN+rVV10 single point on a slab in our DFT code, with a search for lower electronic states, 2 runs (60 to 64 atoms): 61 to 86 s each on 16 vCPUs (AMD EPYC, Intel Xeon).", "optB88-vdW single point on a slab in our DFT code, with a search for lower electronic states, 2 runs (60 to 64 atoms): 40 to 101 s each on 16 vCPUs (Intel Xeon).", "RPBE single point on a slab in our DFT code, with a search for lower electronic states, 2 runs (60 to 64 atoms): 21 to 34 s each on 16 vCPUs (AMD EPYC, Intel Xeon).", "searches for saddles and their ends with a learned potential, and not DFT (64 atoms): 11 s on one shared H100.", "rev-vdW-DF2 force constants of an adsorbate by finite differences in our DFT code (64 atoms): 405 s on 16 vCPUs (Intel Xeon)."]}